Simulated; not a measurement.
{"formula": "IrPd2Bi4", "space_group": "C2/m", "property": "relaxed structure and formation energy", "method": {"name": "r²SCAN", "program": "dft", "known_error": "On compounds other than oxides and halides in our tests, it missed measured formation enthalpies by 0.06 eV per atom and volumes by 1.6% on average. Its competing phases and elements may have used any of our builds. Put on one zero, their energies agreed within 0.13 meV per atom in nine of ten, but about one magnetic run in fifty ended in another state."}, "notes": ["A learned potential took the relaxation's first steps, and DFT finished it. No distortion of lower symmetry was looked for, except any that an order of spins or orbitals brings, so the crystal may be unstable against one.", "The values with spin–orbit coupling rest on a further run, with no atom moved. All the others leave it out. In our tests on four compounds of Pb, formation energies lay 0.12 eV per atom below measured enthalpies on average without the coupling, and 0.03 below with it.", "The hull is built from a list of measured and predicted phases of these elements, in the same method. Most of those were relaxed by a learned potential and then loosely by DFT, which in a few left the potential's cell as it was.", "In our tests the cohesive energies of 22 transition metals missed by 0.4 eV per atom on average, and a compound carries its elements' errors in proportion.", "Without spin–orbit coupling, which lowers free atoms of Tl, Pb, Bi and Po, the cohesive energy is too high.", "The states at the Fermi level are averaged over about 0.1 eV.", "A label such as Bi1 counts that element's sites, in the structure's order.", "The formation energy is relative to fcc Ir, fcc Pd (ferromagnetic in r²SCAN, unlike the real metal; the moments lower that metal by about 10 meV per Pd atom) and rhombohedral Bi.", "Our list of phases has no other structure of this formula, so none was compared."], "structure": {"cell": {"a": 13.267, "b": 4.181, "c": 7.062, "beta": 120.39}, "sites": [["Ir", "2a", 0, 0, 0], ["Pd", "4i", 0.2559, 0, 0.2751], ["Bi", "4i", 0.1129, 0, 0.457], ["Bi", "4i", 0.3752, 0, 0.0379]], "relaxed_in": "r²SCAN", "before_relaxation": {"source": "a calculated one from the Alexandria database", "space_group": "C2/m", "cell": {"a": 13.382, "b": 4.226, "c": 7.091, "beta": 120.45}, "sites": [["Ir", "2a", 0, 0, 0], ["Pd", "4i", 0.2547, 0, 0.2751], ["Bi", "4i", 0.112, 0, 0.4587], ["Bi", "4i", 0.3754, 0, 0.0386]]}}, "values": {"formation_energy_eV_per_atom": -0.143, "energy_above_hull_meV_per_atom": 52, "cohesive_energy_eV_per_atom": 3.64, "band_gap_eV": 0.0, "states_at_fermi_level_per_eV_per_atom": 0.42, "unenhanced_sommerfeld_coefficient_mJ_per_K2_per_mol_of_atoms": 1.0, "density_g_per_cm3": 12.2, "volume_Å3_per_atom": 24.13, "magnetic_order": "none", "formation_energy_with_spin_orbit_eV_per_atom": -0.08, "band_gap_with_spin_orbit_eV": 0.0, "states_at_fermi_level_with_spin_orbit_per_eV_per_atom": 0.42, "dimensions_of_bonding": 3, "is_polar": false, "nearest_neighbours_Å": {"Ir–Bi": 2.76, "Pd–Bi": 2.77}, "neighbours": {"Ir": "6 Bi (4 at 2.76 and 2 at 2.79 Å) and 2 Pd at 2.94 Å", "Pd": "6 Bi at 2.77 to 2.90 Å and 1 Ir at 2.94 Å", "Bi1": "3 Pd (2 at 2.77 and 1 at 2.78 Å), 1 Ir at 2.79 Å and 1 Bi at 3.34 Å", "Bi2": "2 Ir at 2.76 Å and 3 Pd (1 at 2.83 and 2 at 2.90 Å)"}, "shortest_distances_of_other_pairs_Å": {"Pd–Pd": 3.87}, "lowest_mixture_of_other_formulas": [{"formula": "PdBi", "space_group": "P6_3/mmc", "share_of_atoms": 0.571, "formation_energy_eV_per_atom": -0.298, "structure_is_from": "the Materials Project"}, {"formula": "IrBi2", "space_group": "P2_1/c", "share_of_atoms": 0.429, "formation_energy_eV_per_atom": -0.058, "structure_is_from": "the Materials Project"}], "energy_above_that_mixture_meV_per_atom": 52}, "notes_on_the_results": {"notes": ["No lower state came from starting with parallel or opposed spins."]}, "run_times": {"relaxation_and_ground_state": ["The learned potential PET-MAD, first guess at the structure, which DFT may not use (7 atoms): 10 s on 4 vCPUs (Intel Xeon).", "r²SCAN single point, 8 runs (7 atoms): from 9 s (192 k-points, light settings) to 19 s (200 k-points, spin-polarised, light settings) on 4 vCPUs, summing to 2.0 min.", "r²SCAN single point, 5 runs: from 9 s (7 atoms, 560 k-points) to 21 s (14 atoms, 96 k-points, spin-polarised, light settings) on 16 vCPUs (AMD EPYC), summing to 75 s.", "r²SCAN relaxation, 2 runs (7 atoms): 13 s (240 k-points, 6 steps) and 17 s (560 k-points, 5 steps) on 16 vCPUs (AMD EPYC).", "r²SCAN single point with band energies (7 atoms, 288 k-points, bands at 372 k-points): 24 s on 16 vCPUs (AMD EPYC).", "r²SCAN single point with density of states (7 atoms, 135 k-points, 1,080-point k-mesh for the density of states): 11 s on 16 vCPUs (AMD EPYC).", "r²SCAN+SOC single point with density of states (7 atoms, 135 k-points, 1,080-point k-mesh for the density of states): 42 s on 16 vCPUs (AMD EPYC).", "Together these used 57 vCPU-minutes."]}}